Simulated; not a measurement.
{"formula": "SrAl2SnSi", "space_group": "P3m1", "property": "band gap", "method": {"name": "HSE06, without phonons or spin–orbit coupling, but for the values that name the coupling", "program": "dft", "known_error": "In our tests HSE06 closed several narrow gaps, of up to 0.3 eV, and an optical one of 0.75 eV. A zero can also be false where the real crystal has a lower symmetry."}, "values": {"band_gap_eV": 0.0, "band_gap_with_spin_orbit_eV": 0.0}, "structure": {"cell": {"a": 4.355, "c": 7.693}, "sites": [["Sr", "1a", 0, 0, 0], ["Al", "1b", "1/3", "2/3", 0.3499], ["Al", "1c", "2/3", "1/3", 0.5937], ["Sn", "1b", "1/3", "2/3", 0.7167], ["Si", "1c", "2/3", "1/3", 0.2612]], "relaxed_in": "r²SCAN", "starting_structure": "a calculated one from the Open Quantum Materials Database"}, "ground_state": {"method": "r²SCAN", "program": "dft", "energy_above_hull_meV_per_atom": 54, "band_gap_eV": 0.0, "band_gap_with_spin_orbit_eV": 0.0, "magnetic_order": "none"}, "notes_on_the_results": {"notes": ["The valence and conduction bands overlap, by at least 0.52 eV.", "When HSE06 is made self-consistent with spin–orbit coupling, any gap is still under 0.05 eV."]}, "run_times": {"this_property": ["HSE06 single point with band energies (5 atoms, 144 k-points, bands at 4 k-points): 22 s on 16 vCPUs (Intel Xeon).", "HSE06+SOC single point with band energies (5 atoms, 144 k-points, bands at 1 k-point): 3.3 min on 16 vCPUs (AMD EPYC).", "Together these used 58 vCPU-minutes."]}}